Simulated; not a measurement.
{"material": "amorphous SiO₂/largely crystalline HfO₂ with an oxide layer of 50% Mg and 50% Nb", "family": "dipole layers between amorphous silica and largely crystalline hafnia", "design": {"dopant": "Nb", "codopant": "Mg", "share": 50}, "added_cations_1e14_per_cm2": {"Mg": 3.63, "Nb": 3.63}, "method": "Learned potentials made this structure. NEP89 quenched the two films, and PET-MAD relaxed them, and then, with every mass set to 25 u, melted the middle of the stack at 5000 K, held it at 3200 K for 4.5 ps, cooled it to 1400 K in 9 ps and then to 100 K, and relaxed it. r²SCAN at 500 eV (PAW, Γ point, dipole correction) then relaxed it for up to 12 steps, towards 0.12 eV/Å. Atoms tagged 0 stayed where the potentials put them, and those tagged 2 moved as one body. The undoped stacks' and crystalline oxides' values were calculated beforehand in the DFT code, with the same PAW files. A threshold shift is the vacuum step of a blank, which is the same stack with a layer of HfO₂, less this stack's.", "check_against_measurements": "This method missed its check: for six elements, differences between mean shifts were 0.32 V off, where 0.25 was allowed and predicting no change gives 0.44. That supports a large change's direction, and not its size. The other quantities are unchecked. No measured shift was compared for Nb.", "limits": "There is no silicon channel, gate metal or fixed charge, and the layer was put at the interface by hand. The potentials have no explicit long-range electrostatics. PET-MAD's energies favour large dipoles more than r²SCAN's do, so it probably exaggerates differences between layers. The slab's free faces can set its gap. The melt's height is fixed by an assumed volume for each oxide, which the added thickness mostly repeats.", "note": "This is one small glass. Its step scatters from glass to glass by 0.6 to 1.2 V, depending on the layer, so only the mean of many is a prediction. A state's shares are as the DFT code divides it among the atoms, and another division would give other shares.", "zero_of_the_shifts": "The blank only adds HfO₂ to HfO₂, which should shift nothing, yet its vacuum step lies 0.26 ± 0.05 V from that of the stack with no layer, for an unknown cause. So the zero of these shifts is unsure by about that much, and those from the blank were mostly more negative than the measured ones. This layer's mean shift is negative from the blank and positive from the stack with no layer, so the calculation doesn't show which way it moves a threshold.", "threshold_shift_of_all_cells_V": {"mean": -0.062, "standard_error": 0.082, "cells": 128, "mean_from_the_stack_with_no_layer": 0.203}, "r2SCAN": {"vacuum_step_hafnia_less_silica_eV": -0.005, "slab_gap_eV": 2.944, "highest_filled_state_shares": {"O": 0.96, "Si": 0.0, "Hf": 0.04, "Nb": 0.0, "Mg": 0.0}, "lowest_empty_state_shares": {"O": 0.34, "Si": 0.02, "Hf": 0.01, "Nb": 0.63, "Mg": 0.01}, "threshold_shift_V": -0.963, "largest_force_left_eV_per_angstrom": 0.065, "dopants": {"Mg": {"effective_coordination_number": 4.16, "oxygen_bond_angstrom": 1.999, "share_of_its_oxygens_on_Si": 0.42, "share_of_its_oxygens_on_Hf": 0.5}, "Nb": {"effective_coordination_number": 4.66, "oxygen_bond_angstrom": 1.919, "share_of_its_oxygens_on_Si": 0.26, "share_of_its_oxygens_on_Hf": 0.68}}, "Si_O_Si_bridges": 43, "oxygens_on_one_Si": 10, "O_O_bonds": 0}, "structure_from_the_learned_potentials": {"cell_angstrom": [10.5, 10.5, 29.0], "elements": "O O O Si O O Si O O Si Si Si O O Si Si O Si O Si O Si Si Si O O Si O Si O O O Si Si O O Si O O Si O O Si O O O O O O O O O O Si O Si Si O O Si O O O O O O O O Si O O O O Hf Hf O O O O O O O O Hf Hf O O Hf O O O Hf O O O O Hf Hf O O O O Hf O Hf O O O Hf O Hf Hf O O O O O Hf Hf Hf O O O Hf Hf O O Hf O Hf O O O Hf O Hf O O O O Hf O Hf O Nb O Mg O O O O Nb O O O O O Mg O O Mg Nb Nb Mg O O", "tags": "0110111100111100010000100000110111010111101111010000110011100111100010102121122122212112121111111122221112222122121112211221221112222211211222111111111111111111111111", "positions_angstrom": [[9.99, 1.163, 5.486], [7.266, 0.727, 11.474], [4.904, 0.638, 13.832], [6.334, 0.602, 7.276], [10.311, 8.473, 9.443], [7.5, 6.784, 12.039], [9.68, 5.13, 14.051], [0.342, 7.26, 11.716], [8.33, 4.993, 7.979], [7.31, 4.896, 9.243], [9.977, 1.948, 9.332], [5.646, 7.536, 9.857], [8.419, 1.951, 9.421], [0.389, 1.713, 10.593], [10.016, 8.405, 7.867], [2.273, 7.023, 7.096], [2.165, 5.665, 6.198], [7.439, 8.402, 11.908], [5.89, 4.426, 8.562], [10.462, 2.546, 6.275], [2.137, 4.033, 8.267], [7.879, 7.685, 6.053], [4.994, 3.355, 10.967], [8.198, 4.75, 6.362], [9.816, 9.944, 7.366], [5.176, 10.099, 6.724], [4.969, 8.501, 6.946], [7.59, 0.715, 6.258], [7.508, 5.183, 11.888], [6.787, 6.444, 9.498], [8.616, 7.689, 7.49], [5.818, 2.258, 10.028], [1.242, 5.955, 12.006], [10.367, 8.629, 11.054], [2.608, 6.528, 8.621], [4.592, 2.486, 12.275], [9.007, 10.452, 6.041], [7.096, 0.261, 18.217], [3.808, 4.197, 10.217], [7.024, 1.126, 9.976], [4.376, 8.39, 12.932], [3.49, 7.952, 6.501], [4.21, 6.832, 12.47], [8.906, 8.979, 11.596], [8.259, 4.586, 10.516], [3.494, 3.102, 14.478], [8.546, 9.016, 5.289], [0.957, 2.308, 16.311], [6.987, 0.029, 8.641], [0.841, 7.789, 7.145], [8.214, 6.169, 5.519], [1.482, 3.083, 5.914], [4.522, 6.87, 10.837], [3.564, 1.743, 13.59], [6.249, 7.796, 6.208], [5.566, 3.624, 7.163], [2.604, 5.055, 9.457], [6.394, 8.702, 10.709], [0.085, 1.099, 13.366], [2.477, 4.132, 6.682], [10.492, 2.224, 7.858], [8.405, 4.729, 13.125], [2.444, 1.328, 12.404], [0.861, 9.852, 11.467], [7.26, 4.99, 16.422], [5.664, 2.043, 7.476], [4.088, 3.887, 6.535], [4.992, 8.235, 8.535], [0.958, 0.865, 12.027], [6.736, 4.058, 6.115], [1.458, 5.183, 10.587], [9.41, 3.754, 5.932], [3.377, 0.341, 21.697], [3.382, 7.366, 19.465], [1.965, 5.598, 22.182], [0.786, 9.829, 16.08], [9.803, 9.139, 19.833], [8.585, 2.099, 23.662], [8.587, 9.095, 23.663], [9.966, 2.136, 19.924], [0.85, 0.348, 21.897], [6.101, 3.849, 21.897], [0.528, 9.099, 23.709], [7.741, 3.175, 15.771], [9.881, 0.347, 23.289], [4.736, 5.834, 19.545], [5.924, 2.184, 16.475], [1.966, 9.098, 22.182], [4.402, 5.205, 16.241], [8.586, 5.599, 23.664], [1.652, 5.617, 16.283], [8.72, 3.693, 19.557], [7.163, 7.358, 18.063], [9.72, 6.462, 14.952], [5.6, 3.89, 18.567], [4.345, 10.434, 17.501], [5.815, 5.701, 17.628], [8.691, 0.405, 19.577], [8.629, 7.342, 21.705], [3.336, 9.095, 23.655], [8.629, 0.343, 21.706], [0.527, 2.099, 23.71], [10.313, 5.685, 16.752], [2.025, 9.087, 20.019], [0.918, 2.287, 18.472], [6.102, 0.35, 21.897], [3.376, 3.845, 21.699], [0.848, 3.848, 21.894], [4.629, 7.348, 23.284], [3.605, 8.652, 15.348], [7.217, 9.099, 22.19], [1.964, 2.099, 22.182], [2.272, 8.199, 17.625], [5.775, 2.098, 23.71], [2.306, 5.63, 20.026], [2.725, 0.752, 14.929], [7.392, 2.094, 20.104], [4.628, 0.347, 23.282], [9.881, 3.847, 23.288], [0.63, 9.198, 18.341], [2.166, 2.031, 20.097], [0.85, 7.347, 21.896], [6.102, 7.349, 21.899], [3.727, 4.008, 19.611], [4.629, 3.847, 23.283], [5.776, 5.597, 23.711], [7.331, 9.062, 20.015], [5.965, 9.004, 18.101], [7.965, 2.833, 17.866], [7.216, 2.099, 22.189], [3.334, 2.096, 23.652], [3.336, 5.599, 23.654], [0.529, 5.597, 23.709], [9.881, 7.347, 23.288], [4.628, 9.082, 19.686], [8.55, 7.469, 19.539], [3.378, 7.343, 21.697], [4.674, 1.861, 19.526], [2.01, 0.404, 18.1], [8.626, 3.846, 21.706], [7.216, 5.598, 22.191], [5.775, 9.1, 23.71], [3.438, 0.275, 19.574], [6.644, 3.1, 14.163], [0.101, 1.006, 15.341], [6.105, 9.116, 15.944], [3.208, 6.88, 16.286], [5.076, 5.947, 13.44], [2.61, 3.478, 18.056], [10.253, 4.178, 18.255], [4.621, 7.437, 17.668], [2.844, 10.036, 16.344], [2.646, 6.406, 12.615], [10.048, 7.298, 18.039], [9.65, 4.026, 15.274], [6.09, 4.43, 11.552], [10.049, 0.484, 18.056], [2.726, 3.916, 16.148], [7.927, 5.554, 19.953], [0.466, 4.999, 13.049], [5.095, 4.355, 14.49], [5.347, 9.307, 14.29], [6.166, 2.018, 18.245], [6.399, 1.664, 12.928], [8.848, 1.312, 15.538], [6.956, 9.05, 13.32]]}, "structure_after_r2SCAN": {"cell_angstrom": [10.5, 10.5, 29.0], "elements": "O O O Si O O Si O O Si Si Si O O Si Si O Si O Si O Si Si Si O O Si O Si O O O Si Si O O Si O O Si O O Si O O O O O O O O O O Si O Si Si O O Si O O O O O O O O Si O O O O Hf Hf O O O O O O O O Hf Hf O O Hf O O O Hf O O O O Hf Hf O O O O Hf O Hf O O O Hf O Hf Hf O O O O O Hf Hf Hf O O O Hf Hf O O Hf O Hf O O O Hf O Hf O O O O Hf O Hf O Nb O Mg O O O O Nb O O O O O Mg O O Mg Nb Nb Mg O O", "tags": "0110111100111100010000100000110111010111101111010000110011100111100010102121122122212112121111111122221112222122121112211221221112222211211222111111111111111111111111", "positions_angstrom": [[9.99, 1.163, 5.486], [7.252, 0.704, 11.443], [4.73, 0.524, 13.735], [6.334, 0.602, 7.276], [10.254, 8.406, 9.441], [7.35, 6.715, 12.08], [9.547, 4.972, 13.973], [0.118, 7.081, 11.691], [8.33, 4.993, 7.979], [7.31, 4.896, 9.243], [9.919, 1.891, 9.294], [5.6, 7.488, 9.845], [8.365, 1.985, 9.39], [0.312, 1.518, 10.523], [10.016, 8.405, 7.867], [2.273, 7.023, 7.096], [2.165, 5.665, 6.198], [7.324, 8.337, 11.938], [5.89, 4.426, 8.562], [10.462, 2.546, 6.275], [2.137, 4.033, 8.267], [7.879, 7.685, 6.053], [4.911, 3.279, 10.933], [8.198, 4.75, 6.362], [9.816, 9.944, 7.366], [5.176, 10.099, 6.724], [4.969, 8.501, 6.946], [7.59, 0.715, 6.258], [7.388, 5.12, 11.873], [6.782, 6.448, 9.474], [8.616, 7.689, 7.49], [5.749, 2.202, 9.988], [1.097, 5.83, 11.956], [10.246, 8.493, 11.055], [2.608, 6.528, 8.621], [4.465, 2.386, 12.194], [9.007, 10.452, 6.041], [6.656, 0.034, 17.978], [3.751, 4.155, 10.193], [6.99, 1.123, 9.96], [4.271, 8.29, 12.763], [3.49, 7.952, 6.501], [4.072, 6.731, 12.363], [8.793, 8.887, 11.585], [8.218, 4.583, 10.524], [3.234, 2.962, 14.32], [8.546, 9.016, 5.289], [0.554, 2.043, 16.085], [6.987, 0.029, 8.641], [0.841, 7.789, 7.145], [8.214, 6.169, 5.519], [1.482, 3.083, 5.914], [4.443, 6.752, 10.738], [3.387, 1.587, 13.489], [6.249, 7.796, 6.208], [5.566, 3.624, 7.163], [2.576, 5.049, 9.455], [6.292, 8.652, 10.732], [-0.098, 0.967, 13.213], [2.477, 4.132, 6.682], [10.492, 2.224, 7.858], [8.273, 4.589, 13.07], [2.33, 1.17, 12.273], [0.794, 9.656, 11.472], [7.036, 4.804, 16.393], [5.664, 2.043, 7.476], [4.088, 3.887, 6.535], [4.992, 8.235, 8.535], [0.847, 0.696, 11.941], [6.736, 4.058, 6.115], [1.367, 5.112, 10.522], [9.41, 3.754, 5.932], [2.857, 0.09, 21.433], [2.927, 7.11, 19.234], [1.444, 5.347, 21.918], [0.437, 9.595, 15.79], [9.335, 8.952, 19.55], [8.065, 1.849, 23.397], [8.067, 8.844, 23.398], [9.496, 1.89, 19.675], [0.329, 0.098, 21.632], [5.58, 3.599, 21.633], [0.007, 8.848, 23.444], [7.495, 3.033, 15.639], [9.361, 0.097, 23.024], [4.297, 5.584, 19.358], [5.498, 2.093, 16.229], [1.445, 8.847, 21.918], [4.131, 5.004, 16.081], [8.066, 5.349, 23.4], [1.394, 5.397, 16.155], [8.233, 3.447, 19.301], [6.785, 7.163, 17.831], [9.55, 6.312, 14.848], [5.252, 3.646, 18.415], [3.975, 10.236, 17.32], [5.491, 5.476, 17.512], [8.252, 0.207, 19.303], [8.108, 7.092, 21.44], [2.815, 8.845, 23.391], [8.109, 0.093, 21.441], [0.006, 1.848, 23.445], [10.061, 5.47, 16.649], [1.537, 8.838, 19.751], [0.474, 2.052, 18.232], [5.581, 0.1, 21.632], [2.855, 3.594, 21.434], [0.327, 3.597, 21.63], [4.108, 7.097, 23.019], [3.351, 8.473, 15.134], [6.697, 8.848, 21.925], [1.443, 1.848, 21.917], [1.893, 8.009, 17.347], [5.254, 1.848, 23.446], [1.832, 5.39, 19.741], [2.528, 0.58, 14.782], [6.901, 1.852, 19.848], [4.108, 0.096, 23.018], [9.361, 3.597, 23.024], [0.211, 8.977, 18.084], [1.685, 1.77, 19.846], [0.33, 7.097, 21.631], [5.582, 7.099, 21.634], [3.312, 3.756, 19.385], [4.108, 3.597, 23.018], [5.255, 5.347, 23.446], [6.86, 8.812, 19.767], [5.548, 8.768, 17.982], [7.58, 2.467, 17.64], [6.695, 1.848, 21.924], [2.813, 1.846, 23.388], [2.815, 5.349, 23.389], [0.008, 5.346, 23.444], [9.36, 7.096, 23.023], [4.144, 8.844, 19.507], [8.136, 7.242, 19.305], [2.857, 7.093, 21.433], [4.201, 1.637, 19.282], [1.595, 0.17, 17.843], [8.106, 3.596, 21.441], [6.696, 5.348, 21.926], [5.255, 8.85, 23.445], [2.981, 0.042, 19.347], [6.421, 3.037, 14.029], [-0.313, 0.761, 15.14], [5.811, 8.908, 15.847], [2.926, 6.686, 16.069], [4.886, 5.817, 13.347], [2.218, 3.212, 17.828], [9.834, 3.925, 18.057], [4.242, 7.198, 17.512], [2.485, 9.808, 16.138], [2.493, 6.361, 12.514], [9.696, 7.062, 17.88], [9.424, 3.867, 15.184], [6.006, 4.361, 11.48], [9.628, 0.263, 17.751], [2.474, 3.727, 15.973], [7.442, 5.316, 19.648], [0.358, 4.833, 12.993], [4.841, 4.194, 14.363], [5.131, 9.183, 14.203], [5.686, 1.755, 17.978], [6.268, 1.519, 12.889], [8.42, 1.119, 15.209], [6.822, 9.014, 13.32]]}, "run_times": ["melt and quench of 2 cells with the learned potential PET-MAD, 64 runs (166 atoms): 3,460 to 5,289 s each on 4 vCPUs (AMD EPYC).", "r²SCAN relaxation, 128 runs (166 atoms): 103 to 1,461 s each on 16 vCPUs (AMD EPYC, Intel Xeon).", "HSE06 single point, 4 runs (166 atoms): 423 to 511 s each on 16 vCPUs (AMD EPYC)."]}